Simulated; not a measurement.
{"formula": "Ca3SF3", "space_group": "R-3", "property": "refractive index and optical absorption", "method": {"name": "r²SCAN by independent particles, moved to HSE06's gap, without excitons, local fields, phonons or spin–orbit coupling", "program": "dft", "known_error": "In our tests on 54 crystals with direct gaps over 1.2 eV, it missed the refractive index measured below the gap by 3% on average, while Abbe numbers were about a quarter too high, and absorption near the edge was often only half the measured."}, "notes": ["The onsets share the error of HSE06's gap. In our tests on 150 semiconductors to which it gave 1 to 4 eV, HSE06 missed the measured gap by 0.3 eV on average, and was up to about 1 eV too narrow in ionic ones.", "Coordinates of k are in the reciprocal axes of the conventional cell.", "The remaining notes are on the crystal's structure and ground state.", "The gap in r²SCAN is typically 20 to 30% too narrow, by our tests."], "values": {"refractive_index_at_long_wavelengths": 2.03, "electronic_permittivity": 4.12, "refractive_index_at_589_nm": 2.7, "refractive_index_at_589_nm_by_polarisation": {"across c": 2.51, "along c": 3.06}, "birefringence_at_long_wavelengths": 0.048, "birefringence_at_589_nm": 0.55, "abbe_number": null, "onset_of_direct_absorption_at_1_per_μm_eV": 2.18, "onset_above_band_gap_eV": 0.33, "onset_of_direct_absorption_at_10_per_μm_eV": 2.21, "direct_absorption_at_589_nm_per_μm": 0, "efficiency_of_an_ideal_solar_cell_0.5_μm_thick_by_direct_absorption_percent": 15.5}, "structure": {"cell": {"a": 6.733, "c": 19.457}, "sites": [["Ca", "18f", -0.0001, 0.3288, 0.4142], ["S", "6c", 0, 0, 0.1666], ["F", "18f", -0.0001, 0.3331, 0.6267]], "relaxed_in": "r²SCAN", "starting_structure": "a calculated one from the Alexandria database"}, "ground_state": {"method": "r²SCAN", "program": "dft", "energy_above_hull_meV_per_atom": 69, "magnetic_order": "none"}, "notes_on_the_results": {"notes": ["Every transition is moved up by 0.58 eV, which makes the least direct gap 2.18 eV, as in HSE06. The band gap in HSE06 is 1.85 eV, and without phonons nothing is absorbed between the two.", "The transition across r²SCAN's least direct gap, at the zone-boundary point k = (0, 0.5, 1), is forbidden or nearly so: its Kane energy 2|p|²/m is under 0.01 eV. No transition at that point up to 3.0 eV higher has a mean Kane energy of 1 eV. But absorption is strong just above that gap, so the transition across the least direct gap doesn't describe the edge.", "Up to 9 eV, the mean ε₂, smoothed by 0.1 eV, has 6 peaks, of which the lowest in energy and the most prominent are 5.0 at 2.4 eV, 3.8 at 6.2 eV, 3.1 at 8.0 eV and 3.9 at 8.7 eV.", "The mean index doesn't rise from 656 nm to 486, where it is 2.38 and 2.28, so it has no Abbe number.", "Sunlight (AM1.5G) offers 18.1 mA/cm² above the band gap of 1.85 eV, of which a film 500 nm thick on a mirror, with no reflection at its front, absorbs 10.9 by direct transitions. With only the radiative loss of a perfect absorber with that gap, a film's efficiency would be 15.5%. With so indirect a gap a real film also absorbs with a phonon's help, as silicon does, and could be far more efficient."]}, "run_times": {"this_property": ["HSE06 single point (14 atoms, 4×4×4 k-mesh): 13 s on 16 vCPUs (AMD EPYC).", "HSE06 single point with band energies (14 atoms, 4×4×4 k-mesh, bands at 1 k-point): 14 s on 16 vCPUs (AMD EPYC).", "r²SCAN single point with independent-particle optics (14 atoms, 81 k-points, 138 bands, k·p interpolation between the k-points): 43 s on 4 vCPUs (AMD EPYC).", "r²SCAN single point with independent-particle optics (14 atoms, 81 k-points, 1 k-point for the optics, 53 empty bands): 14 s on 4 vCPUs (AMD EPYC).", "Together these used 11 vCPU-minutes."]}}